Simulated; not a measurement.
{"formula": "Hf2Ge", "space_group": "I4/mcm", "property": "phonon-limited electrical resistivity", "method": {"name": "Harmonic phonons and their coupling to the electrons by linear response in r²SCAN, without spin–orbit coupling, and then the Boltzmann equation, whose result our own script scales to the converged plasma energy", "program": "dft", "known_error": "In our tests it gave 0.35 to 1.6 times the measured resistivities of 37 compounds, and typically 0.85 times."}, "notes": ["The mesh of phonons stands for a supercell 16 Å wide. The electrons' smearing of 0.4 eV, with which the phonons were calculated, can hide a weak charge-density wave. For the sums over the Fermi surface, the phonons and their coupling were interpolated onto a much denser mesh.", "The resistivity that is given without an axis is the inverse of the conductivity's mean over directions, the mean free path is a mean too, and the plasma energy a root mean square.", "In our tests on 20 superconductors, λ in r²SCAN was typically 1.5 times the value inferred from experiment."], "caution": "Some of these results are doubtful; see the notes after them.", "structure": {"cell": {"a": 6.606, "c": 5.278}, "sites": [["Hf", "8h", 0.1552, 0.6552, 0], ["Ge", "4a", 0, 0, 0.25]], "relaxed_in": "r²SCAN", "starting_structure": "a calculated one from the Materials Project"}, "values": {"resistivity_300K_microohm_cm": 23, "resistivity_by_axis_300K_microohm_cm": {"a": 36, "c": 14}, "resistivity_rise_300K_percent_per_K": 0.36, "resistivity_77K_microohm_cm": 4.0, "resistivity_of_8nm_wire_along_best_of_three_axes_300K_microohm_cm": 20, "current_weighted_mean_free_path_300K_nm": 9.6, "drude_lifetime_300K_fs": 14, "electronic_thermal_conductivity_by_wiedemann_franz_300K_W_per_m_K": 31, "plasma_energy_eV": 3.8, "plasma_energy_by_axis_eV": {"a": 2.9, "c": 5.2}, "root_mean_square_fermi_speed_1e6_m_per_s": 0.5, "states_of_both_spins_at_fermi_level_per_eV_per_atom": 0.42, "electron_phonon_coupling_lambda": 0.31, "transport_electron_phonon_coupling": 0.33, "phonon_energy_below_which_half_of_the_transport_coupling_lies_meV": 14, "phonon_energy_below_which_half_of_the_resistivity_at_77K_lies_meV": 13}, "measured": ["Measured: resistivity 40 μΩ cm (polycrystal, 293 K, four-probe)."], "ground_state": {"method": "r²SCAN", "program": "dft", "energy_above_hull_meV_per_atom": 0, "magnetic_order": "none"}, "notes_on_the_results": {"notes": ["The density of states is averaged over much less than 0.1 eV, and a mean over that range differs from it.", "In μΩ cm, the resistivity is 1207 times the transport coupling, λ_tr, over the square of the plasma energy in eV, times 0.97 for how fully 300 K excites the phonons, and times 0.87 for the rest: the current favours the states that scatter least, and the bands change within kT of the Fermi level. The rise with temperature and the value at 77 K are by Ziman's formula, which at 77 K lay 10 to 80% above the full Boltzmann equation in our tests.", "The wire is a square one along c, the best of three directions at right angles, whose walls scatter every electron diffusely. Wires in other directions may differ: in our two tests on cubic metals, they gave up to 7% more in NiAl, and about twice as much in ReO₃.", "The mean free path isn't scaled to the converged plasma energy, and its convergence with the mesh for the Fermi surface wasn't checked. With an eighth of the points on the mesh for the Fermi surface, the resistivity comes out 13% lower, and changes by up to 15% along single directions, and the wire's differs by 10%. The density of states on the mesh for the Fermi surface is 4% above the converged one, so λ is probably about as much too high. The figure that is given for the states at the Fermi level is the converged one, and not the mesh's. The phonons' own mesh wasn't refined. The phonons were calculated directly at none of the wavevectors that would double the primitive cell, so an instability there could be missed.", "The remaining notes are on the crystal's structure and ground state.", "Learned potentials relaxed some other structures of this formula and put them higher, and DFT didn't calculate them, so one may still be lower."]}, "run_times": {"this_property": ["r²SCAN single point, 2 runs (6 atoms): 7 s (96 k-points) and 20 s (768 k-points) on 4 vCPUs.", "r²SCAN relaxation (6 atoms, 7×7×7 k-mesh, 5 steps): 20 s on 4 vCPUs (Intel Xeon).", "r²SCAN relaxation (6 atoms, 768 k-points, 4 steps): 8 s on 16 vCPUs (AMD EPYC).", "r²SCAN DFPT electron–phonon coupling with its ground state, Boltzmann resistivity and Eliashberg equations (6 atoms, 6×6×6 k-mesh, 3×3×3 q-mesh, 16×16×16 fine k- and q-mesh): 86 min on 60 vCPUs (Intel Xeon).", "Together these used 86 vCPU-hours."]}}